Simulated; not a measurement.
{"formula": "CrNiP", "space_group": "P-62m", "property": "magnetic moments under pressure", "method": {"name": "r²SCAN, from cells of slightly less and more volume with the shape and atoms relaxed, at 0 K", "program": "dft", "known_error": "In our tests of r²SCAN on three strongly magnetic metals, the net moment's fall with pressure was within 12% of the measured one in two of them, but three times too small in YFe₂, and in 29 crystals whose d ln m/d ln V was 1 or more, another meta-GGA found no magnetic order in half, and typically differed by a factor of two in the rest."}, "notes": ["r²SCAN can give V, Cr or Mn moments that are too large, or that the real metal lacks, and may then make it far too soft. In one test, on ten metals in which a third or more of the atoms were of those elements and had at least 1 μB, three bulk moduli were 24 to 43% below the measured ones, and the rest within 18%.", "The remaining notes are on the crystal's structure and ground state.", "A real form can lie above another if it is made at high pressure or temperature. DFT can also misrank two forms, as r²SCAN puts rutile above anatase, and hcp Co above bcc.", "r²SCAN puts the magnetic metals Cr, Fe and Co too low in energy beside many of their compounds, so one that has been made can seem unstable, most of all where that element is among its competing phases.", "r²SCAN can give a metal moments that are too large, or that the real one lacks, and can choose the wrong order.", "r²SCAN's large moments on Cr made several metals' volumes over 5% too large in our tests."], "caution": "The crystal's structure or ground state is in some doubt; see the notes after the results.", "structure": {"cell": {"a": 5.953, "c": 3.502}, "sites": [["Cr", "3f", 0.4033, 0, 0], ["Ni", "3g", 0.7441, 0, 0.5], ["P", "1a", 0, 0, 0], ["P", "2d", "1/3", "2/3", 0.5]], "relaxed_in": "r²SCAN", "starting_structure": "a calculated one from the Materials Project"}, "values": {"log_moment_slope_with_log_volume": 0.95, "hydrostatic_bulk_modulus_GPa": 160}, "ground_state": {"method": "r²SCAN", "program": "dft", "energy_above_hull_meV_per_atom": 19, "magnetic_order": "ferromagnetic"}, "notes_on_the_results": {"notes": ["With 2% less and more volume (steps of 0.02 in ln V), and the shape and atoms relaxed, in the same magnetic order, the pressure changes by +3.30 and −3.11 GPa, which is a bulk modulus of 160 GPa. Each 1% of volume changes a by 0.33% and c by 0.35%.", "The integral of the spin density's size, which is 1.18 μB per atom, changes by −1.92% when squeezed and by +1.87% when stretched, so d ln m/d ln V is 0.95. The net moment changes by −0.029 and +0.016 μB per formula unit.", "The remaining notes are on the crystal's structure and ground state.", "The crystal lies 19 meV per atom above another structure of this formula, one from the Materials Project in space group Pnma."]}, "run_times": {"this_property": ["r²SCAN relaxation in a fixed cell, 5 runs (9 atoms, 1,134 k-points, spin-polarised): from 19 s (1 step) to 30 s (3 steps) on 16 vCPUs (AMD EPYC), summing to 1.9 min."]}}